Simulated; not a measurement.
{"material": "amorphous SiO₂/largely crystalline HfO₂ with an oxide layer of 50% Ce and 50% Cs, at 3.6×10¹⁴ cations/cm²", "family": "thinner and thicker dipole layers between amorphous silica and largely crystalline hafnia", "design": {"dopant": "Ce", "codopant": "Cs", "share": 50, "cations": 4}, "added_cations_1e14_per_cm2": {"Ce": 1.81, "Cs": 1.81}, "method": "Learned potentials made this structure. NEP89 quenched the two films, and PET-MAD relaxed them, and then, with every mass set to 25 u, melted the middle of the stack at 5000 K, held it at 3200 K for 4.5 ps, cooled it to 1400 K in 9 ps and then to 100 K, and relaxed it. r²SCAN at 500 eV (PAW, Γ point, dipole correction) then relaxed it for up to 12 steps, towards 0.12 eV/Å. Atoms tagged 0 stayed where the potentials put them, and those tagged 2 moved as one body. The undoped stacks' and crystalline oxides' values were calculated beforehand in the DFT code, with the same PAW files. A threshold shift is the vacuum step of a blank, which is the same stack with a layer of HfO₂, less this stack's. The blank's layer has as many cations as this one. What HSE06 adds to the blank is taken from a blank with eight. No cell was tested for whether bonds still join the silica to the hafnia.", "check_against_measurements": "At this dose the method failed its check. With La, Al and Y, mean shifts from the blank were 0.165 V off, where predicting no shift gives 0.166, though the three came out in the measured order. From the stack with no layer, which wasn't the check's zero, they were 0.05 V off. The measured values were interpolated or scaled from other doses, and the other elements and quantities are unchecked at this one. No measured shift was compared for Ce. No measured shift was compared for Cs.", "limits": "There is no silicon channel, gate metal or fixed charge, and the layer was put at the interface by hand. The potentials have no explicit long-range electrostatics. PET-MAD's energies favour large dipoles more than r²SCAN's do, so it probably exaggerates differences between layers. The slab's free faces can set its gap. The melt's height is fixed by an assumed volume for each oxide, which the added thickness mostly repeats.", "note": "This is one small glass. Its step scatters from glass to glass by 0.6 to 1.2 V, depending on the layer, so only the mean of many is a prediction. A state's shares are as the DFT code divides it among the atoms, and another division would give other shares.", "zero_of_the_shifts": "The blank only adds HfO₂ to HfO₂, which should shift nothing, yet its vacuum step lies 0.21 ± 0.05 V from that of the stack with no layer, for an unknown cause. So the zero of these shifts is unsure by about that much, and those from the blank were mostly more negative than the measured ones.", "threshold_shift_of_all_cells_V": {"mean": -0.886, "standard_error": 0.075, "cells": 119, "mean_from_the_stack_with_no_layer": -0.658}, "r2SCAN": {"vacuum_step_hafnia_less_silica_eV": -1.601, "slab_gap_eV": 1.742, "highest_filled_state_shares": {"Si": 0.04, "O": 0.95, "Hf": 0.01, "Ce": 0.0, "Cs": 0.0}, "lowest_empty_state_shares": {"Si": 0.0, "O": 0.04, "Hf": 0.0, "Ce": 0.96, "Cs": 0.0}, "threshold_shift_V": 0.158, "largest_force_left_eV_per_angstrom": 0.209, "dopants": {"Ce": {"effective_coordination_number": 4.06, "oxygen_bond_angstrom": 2.148, "share_of_its_oxygens_on_Si": 0.38, "share_of_its_oxygens_on_Hf": 0.75}, "Cs": {"effective_coordination_number": 9.01, "oxygen_bond_angstrom": 3.387, "share_of_its_oxygens_on_Si": 0.53, "share_of_its_oxygens_on_Hf": 0.58}}, "Si_O_Si_bridges": 44, "oxygens_on_one_Si": 8, "O_O_bonds": 0}, "structure_from_the_learned_potentials": {"cell_angstrom": [10.5, 10.5, 28.0], "elements": "Si O O O O O O Si O Si O O Si O Si Si O O O O O O O Si O Si Si Si O Si O O Si O Si O O O Si Si O O O O O O Si Si O O O O O O Si Si O O O O O Si Si O O O O Si O Si O Si Hf O O Hf O O Hf Hf Hf O O Hf O O Hf O O O O O O Hf Hf O O Hf O O O O O O O O Hf O O Hf O O Hf Hf O O Hf O O O O O O Hf O Hf O O O Hf O O O Hf Hf Hf Hf O O O O O Hf Hf Ce O Cs O O O Ce Cs O", "tags": "111010101010111010011001010101100011111010010110000111001101001101000001211112221112221121212212111211121112221221221211222121111212212121212222111111111", "positions_angstrom": [[0.125, 2.995, 10.567], [2.441, 9.891, 11.324], [0.784, 5.409, 13.483], [4.388, 4.452, 6.011], [1.495, 7.19, 11.629], [7.135, 4.186, 5.944], [2.914, 1.712, 12.469], [8.097, 5.47, 6.32], [7.392, 1.768, 12.079], [2.338, 1.19, 5.756], [6.604, 1.584, 9.672], [5.652, 2.505, 7.389], [5.579, 7.287, 9.532], [7.084, 6.707, 9.61], [10.336, 4.171, 14.04], [0.326, 8.301, 8.381], [8.395, 10.382, 10.445], [5.387, 7.601, 7.989], [7.51, 8.94, 6.922], [5.516, 6.785, 12.423], [0.691, 4.508, 11.038], [2.685, 3.723, 7.724], [7.8, 0.941, 7.513], [1.377, 1.689, 13.043], [9.202, 10.196, 5.367], [7.936, 1.414, 10.603], [0.176, 9.542, 5.698], [1.481, 5.591, 12.005], [9.549, 5.746, 5.619], [3.287, 0.797, 11.096], [7.968, 8.11, 11.712], [5.148, 8.707, 5.727], [6.307, 1.23, 8.16], [0.181, 9.492, 7.312], [1.383, 8.699, 11.0], [5.324, 4.227, 11.856], [9.478, 8.238, 9.33], [4.471, 6.244, 10.132], [7.354, 5.194, 9.097], [5.132, 10.328, 5.983], [7.616, 4.417, 10.472], [1.743, 5.409, 5.783], [5.978, 4.854, 8.225], [0.539, 1.91, 11.702], [0.517, 6.892, 7.59], [3.124, 1.611, 9.685], [4.601, 5.618, 11.643], [0.481, 6.482, 6.016], [0.49, 7.967, 5.231], [2.345, 2.781, 5.298], [3.814, 0.568, 5.438], [5.638, 8.562, 10.546], [1.549, 8.547, 9.392], [1.161, 0.367, 13.915], [2.765, 4.144, 6.153], [6.256, 7.944, 6.658], [9.135, 2.453, 10.216], [3.075, 5.35, 12.192], [8.501, 5.274, 7.895], [4.806, 0.49, 11.438], [6.557, 0.323, 5.32], [7.849, 10.387, 6.251], [6.32, 8.169, 11.988], [10.418, 9.162, 11.527], [1.267, 0.123, 5.126], [0.884, 2.736, 9.183], [5.297, 0.058, 7.609], [2.272, 2.344, 8.469], [1.971, 1.234, 7.339], [5.749, 4.013, 6.835], [7.004, 6.656, 6.04], [9.005, 8.929, 10.74], [10.156, 2.342, 22.439], [1.54, 9.923, 16.798], [7.544, 4.031, 19.225], [0.633, 6.201, 18.75], [2.276, 4.045, 19.127], [3.758, 4.091, 22.865], [2.316, 7.59, 21.344], [4.906, 5.839, 22.432], [0.633, 0.926, 15.755], [4.796, 6.706, 18.014], [4.856, 1.851, 17.452], [10.154, 5.841, 22.447], [6.156, 5.84, 20.847], [6.198, 0.589, 22.813], [1.056, 2.46, 18.652], [9.376, 0.092, 15.718], [9.006, 7.593, 22.874], [4.311, 9.566, 18.142], [9.01, 0.598, 22.874], [7.181, 9.55, 17.076], [9.007, 4.09, 22.869], [4.905, 9.337, 22.437], [0.868, 9.33, 18.694], [0.906, 9.335, 20.862], [10.125, 7.782, 18.264], [7.215, 3.778, 12.394], [9.858, 0.134, 18.711], [0.949, 4.093, 22.812], [7.221, 7.585, 19.229], [3.993, 4.756, 15.925], [7.388, 5.333, 16.968], [3.434, 9.338, 21.05], [9.19, 3.866, 12.979], [10.04, 2.189, 17.172], [3.473, 5.229, 17.74], [8.685, 2.343, 21.05], [0.95, 0.592, 22.812], [7.571, 7.592, 21.34], [10.226, 4.316, 18.641], [3.758, 7.59, 22.864], [10.157, 9.341, 22.449], [8.894, 3.952, 17.244], [8.684, 9.344, 21.063], [3.43, 5.84, 21.048], [8.448, 0.551, 17.392], [0.912, 2.34, 20.856], [5.06, 4.203, 18.621], [7.047, 0.597, 19.171], [0.904, 5.844, 20.86], [3.437, 2.339, 21.055], [6.199, 4.096, 22.812], [6.139, 2.497, 18.764], [3.758, 0.588, 22.868], [6.13, 9.234, 18.684], [2.065, 0.674, 19.183], [3.998, 0.182, 15.191], [6.917, 4.939, 14.089], [7.572, 0.593, 21.346], [2.027, 7.631, 19.29], [8.683, 5.843, 21.059], [6.198, 7.586, 22.808], [6.424, 5.806, 18.699], [7.569, 4.093, 21.34], [3.485, 0.5, 17.075], [4.905, 2.34, 22.444], [1.722, 5.966, 17.167], [6.159, 2.346, 20.862], [0.859, 2.811, 14.176], [0.948, 7.592, 22.822], [6.159, 9.336, 20.855], [2.32, 4.089, 21.339], [2.321, 0.589, 21.341], [5.277, 0.646, 13.493], [6.139, 9.167, 13.233], [8.543, 7.69, 15.007], [7.462, 2.437, 17.124], [9.765, 4.47, 15.519], [2.038, 2.039, 16.921], [5.913, 4.013, 15.55], [2.886, 7.651, 14.792], [6.083, 2.489, 14.113]]}, "structure_after_r2SCAN": {"cell_angstrom": [10.5, 10.5, 28.0], "elements": "Si O O O O O O Si O Si O O Si O Si Si O O O O O O O Si O Si Si Si O Si O O Si O Si O O O Si Si O O O O O O Si Si O O O O O O Si Si O O O O O Si Si O O O O Si O Si O Si Hf O O Hf O O Hf Hf Hf O O Hf O O Hf O O O O O O Hf Hf O O Hf O O O O O O O O Hf O O Hf O O Hf Hf O O Hf O O O O O O Hf O Hf O O O Hf O O O Hf Hf Hf Hf O O O O O Hf Hf Ce O Cs O O O Ce Cs O", "tags": "111010101010111010011001010101100011111010010110000111001101001101000001211112221112221121212212111211121112221221221211222121111212212121212222111111111", "positions_angstrom": [[0.209, 3.068, 10.614], [2.529, 10.003, 11.293], [0.839, 5.657, 13.397], [4.388, 4.452, 6.011], [1.642, 7.307, 11.536], [7.135, 4.186, 5.944], [3.096, 1.902, 12.344], [8.097, 5.47, 6.32], [7.439, 1.907, 12.057], [2.338, 1.19, 5.756], [6.667, 1.64, 9.651], [5.652, 2.505, 7.389], [5.644, 7.374, 9.541], [7.126, 6.746, 9.594], [10.539, 4.349, 13.963], [0.326, 8.301, 8.381], [8.47, 10.477, 10.47], [5.387, 7.601, 7.989], [7.51, 8.94, 6.922], [5.486, 7.062, 12.492], [0.827, 4.588, 11.025], [2.685, 3.723, 7.724], [7.8, 0.941, 7.513], [1.609, 1.873, 13.011], [9.202, 10.196, 5.367], [7.994, 1.508, 10.584], [0.176, 9.542, 5.698], [1.598, 5.728, 11.951], [9.549, 5.746, 5.619], [3.423, 0.88, 11.045], [8.018, 8.224, 11.735], [5.148, 8.707, 5.727], [6.307, 1.23, 8.16], [0.181, 9.492, 7.312], [1.468, 8.815, 10.943], [5.5, 4.474, 12.001], [9.508, 8.269, 9.365], [4.547, 6.357, 10.192], [7.355, 5.228, 9.075], [5.132, 10.328, 5.983], [7.681, 4.467, 10.44], [1.743, 5.409, 5.783], [5.978, 4.854, 8.225], [0.643, 1.981, 11.748], [0.517, 6.892, 7.59], [3.214, 1.646, 9.625], [4.688, 5.806, 11.726], [0.481, 6.482, 6.016], [0.49, 7.967, 5.231], [2.345, 2.781, 5.298], [3.814, 0.568, 5.438], [5.746, 8.684, 10.507], [1.574, 8.645, 9.339], [1.522, 0.643, 14.02], [2.765, 4.144, 6.153], [6.256, 7.944, 6.658], [9.212, 2.536, 10.272], [3.169, 5.456, 12.232], [8.501, 5.274, 7.895], [4.938, 0.579, 11.395], [6.557, 0.323, 5.32], [7.849, 10.387, 6.251], [6.369, 8.386, 12.002], [10.503, 9.241, 11.52], [1.267, 0.123, 5.126], [0.92, 2.739, 9.221], [5.297, 0.058, 7.609], [2.272, 2.344, 8.469], [1.971, 1.234, 7.339], [5.749, 4.013, 6.835], [7.004, 6.656, 6.04], [9.07, 9.014, 10.753], [10.794, 2.997, 22.42], [2.048, 10.559, 16.812], [8.18, 4.638, 19.199], [1.315, 6.785, 18.703], [2.941, 4.801, 19.106], [4.396, 4.746, 22.847], [2.953, 8.245, 21.325], [5.544, 6.494, 22.413], [1.068, 1.507, 15.797], [5.605, 7.631, 18.17], [5.267, 2.583, 17.508], [10.792, 6.497, 22.429], [6.794, 6.495, 20.828], [6.836, 1.244, 22.794], [1.728, 3.192, 18.61], [9.762, 0.817, 15.704], [9.644, 8.248, 22.855], [4.805, 10.278, 18.159], [9.647, 1.253, 22.855], [7.616, 10.095, 17.076], [9.645, 4.745, 22.85], [5.542, 9.992, 22.419], [1.427, 9.919, 18.686], [1.543, 9.99, 20.843], [10.792, 8.317, 18.189], [7.424, 3.987, 12.397], [10.265, 0.436, 18.683], [1.587, 4.748, 22.793], [7.969, 8.235, 19.238], [4.791, 5.706, 16.06], [8.025, 5.933, 16.925], [4.071, 9.993, 21.031], [9.408, 3.877, 12.95], [10.544, 2.676, 17.456], [4.205, 6.167, 17.852], [9.323, 2.998, 21.031], [1.587, 1.247, 22.793], [8.209, 8.247, 21.322], [10.879, 4.954, 18.563], [4.395, 8.245, 22.846], [10.794, 9.996, 22.43], [9.419, 4.446, 17.332], [9.322, 9.999, 21.044], [4.068, 6.495, 21.03], [8.895, 1.075, 17.458], [1.55, 2.996, 20.838], [5.722, 4.975, 18.59], [7.527, 1.219, 19.147], [1.542, 6.5, 20.842], [4.074, 2.994, 21.037], [6.836, 4.752, 22.794], [6.646, 3.131, 18.754], [4.396, 1.243, 22.85], [6.584, 9.72, 18.676], [2.615, 1.353, 19.133], [4.474, 0.778, 15.192], [7.377, 5.393, 13.928], [8.21, 1.248, 21.327], [2.703, 8.24, 19.256], [9.321, 6.498, 21.04], [6.835, 8.241, 22.789], [7.192, 6.483, 18.684], [8.207, 4.748, 21.322], [3.976, 1.156, 17.071], [5.542, 2.995, 22.426], [2.416, 6.617, 17.11], [6.796, 3.001, 20.843], [1.184, 3.093, 14.088], [1.586, 8.247, 22.803], [6.796, 9.991, 20.836], [2.958, 4.745, 21.321], [2.959, 1.244, 21.322], [5.582, 1.073, 13.382], [6.24, 9.464, 13.188], [8.976, 8.327, 14.911], [7.928, 3.016, 17.13], [10.058, 4.627, 15.464], [2.518, 2.705, 16.821], [6.481, 4.592, 15.516], [3.24, 8.241, 14.627], [6.434, 2.963, 14.121]]}, "run_times": ["melt and quench of 2 cells with the learned potential PET-MAD, 64 runs (153 atoms): 3,071 to 5,132 s each on 4 vCPUs (AMD EPYC, Intel Xeon).", "r²SCAN relaxation, 125 runs (153 atoms): 310 to 4,930 s each on 16 vCPUs (AMD EPYC, Intel Xeon).", "HSE06 single point, 4 runs (153 atoms): 398 to 984 s each on 16 vCPUs (AMD EPYC, Intel Xeon).", "r²SCAN relaxation, with no result as it passed its time limit: 21,604 s on 16 vCPUs (AMD EPYC)."]}